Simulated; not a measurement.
{"formula": "KBeInCl4", "space_group": "P2_1/m", "property": "relaxed structure and formation energy", "method": {"name": "r²SCAN+rVV10", "program": "dft"}, "notes": ["A learned potential took the relaxation's first steps, and DFT finished it. No distortion of lower symmetry was looked for, except any that an order of spins or orbitals brings, so the crystal may be unstable against one.", "The hull is built from a list of measured and predicted phases of these elements, in the same method. Most of those were relaxed by a learned potential and then loosely by DFT, which in a few left the potential's cell as it was.", "A label such as Cl1 counts that element's sites, in the structure's order.", "The formation energy is relative to bcc K, hcp Be, fcc In and Cl₂ molecules.", "Our list of phases has no other structure of this formula, so none was compared.", "The gap of a halide in r²SCAN+rVV10 is typically 25 to 35% too narrow, by our tests."], "structure": {"cell": {"a": 6.345, "b": 6.669, "c": 8.917, "beta": 109.44}, "sites": [["K", "2e", 0.2049, 0.25, 0.0261], ["Be", "2e", 0.8241, 0.25, 0.2251], ["In", "2e", 0.315, 0.25, 0.5831], ["Cl", "2e", 0.5978, 0.25, 0.3383], ["Cl", "2e", 0.677, 0.25, 0.9839], ["Cl", "4f", -0.0257, 0.5064, 0.712]], "relaxed_in": "r²SCAN+rVV10", "before_relaxation": {"source": "a calculated one from the Alexandria database", "space_group": "P2_1/m", "cell": {"a": 6.736, "b": 6.848, "c": 9.136, "beta": 107.57}, "sites": [["K", "2e", 0.2153, 0.25, 0.0341], ["Be", "2e", 0.8053, 0.25, 0.2173], ["In", "2e", 0.2787, 0.25, 0.5661], ["Cl", "2e", 0.5947, 0.25, 0.335], ["Cl", "2e", 0.6736, 0.25, 0.9862], ["Cl", "4f", 0.0032, 0.5117, 0.7231]]}}, "values": {"formation_energy_eV_per_atom": -1.716, "energy_above_hull_meV_per_atom": 0, "cohesive_energy_eV_per_atom": 3.53, "band_gap_eV": 4.25, "gap_is_direct": false, "least_direct_gap_eV": 4.35, "density_g_per_cm3": 2.84, "volume_Å3_per_atom": 25.41, "magnetic_order": "none", "dimensions_of_bonding": 3, "is_polar": false, "nearest_neighbours_Å": {"Be–Cl": 2.01, "K–Cl": 3.06, "In–Cl": 3.12}, "neighbours": {"K": "9 Cl at 3.06 to 3.43 Å and 1 Be at 3.44 Å", "Be": "4 Cl (1 at 2.01, 2 at 2.03 and 1 at 2.04 Å) [BeCl₄ tetrahedron]", "In": "8 Cl at 3.12 to 3.55 Å", "Cl1": "1 Be at 2.01 Å, 1 K at 3.06 Å and 3 In (1 at 3.25 and 2 at 3.41 Å)", "Cl2": "1 Be at 2.04 Å, 4 K (1 at 3.14, 1 at 3.24 and 2 at 3.43 Å) and 1 In at 3.55 Å", "Cl3": "1 Be at 2.03 Å, 2 In at 3.12 and 3.25 Å and 2 K at 3.19 and 3.34 Å"}, "shortest_distances_of_other_pairs_Å": {"Be–In": 3.64}, "lowest_mixture_of_other_formulas": [{"formula": "BeIn2Cl4", "space_group": "P2_1/m", "share_of_atoms": 0.5, "formation_energy_eV_per_atom": -1.322, "structure_is_from": "our own calculations"}, {"formula": "K2BeCl4", "space_group": "Pnma", "share_of_atoms": 0.5, "formation_energy_eV_per_atom": -2.112, "structure_is_from": "the Materials Project"}], "energy_above_that_mixture_meV_per_atom": 0}, "notes_on_the_results": {"notes": ["Through its 4 Cl, Be shares edges with 3 In, and corners with 2 In. Through its 8 Cl, In shares edges with 3 Be and 4 In, and corners with 2 Be and 2 In. That count leaves out K.", "No moments survive from a start with parallel spins.", "The band gap is indirect, from the zone-boundary point k = (0, 0.5, 0.5) to the zone-boundary point k = (0, 0, 0.5). The least direct gap lies at a point near k = (0, 0.42, 0.5). Here k is in the reciprocal axes of the conventional cell."], "on_the_method": {"known_error": "On compounds with a large volume per atom in our tests, it missed measured formation enthalpies by 0.06 eV per atom and volumes by 1.7% on average. Its competing phases and elements may have used any of our builds. Put on one zero, their energies agreed within 0.13 meV per atom in nine of ten, but about one magnetic run in fifty ended in another state."}}, "run_times": {"relaxation_and_ground_state": ["The learned potential PET-MAD, first guess at the structure, which DFT may not use (14 atoms): 13 s on 4 vCPUs (AMD EPYC).", "r²SCAN+rVV10 single point (14 atoms, 24 k-points, spin-polarised): 21 s on 4 vCPUs (Intel Xeon).", "r²SCAN+rVV10 relaxation, 2 runs (14 atoms): 9 s (120 k-points, 2 steps) and 28 s (24 k-points, 8 steps) on 16 vCPUs.", "r²SCAN+rVV10 single point with band energies, 3 runs (14 atoms, 24 k-points): from 5 s (bands at 50 k-points) to 10 s (bands at 87 k-points) on 16 vCPUs, summing to 21 s.", "Together these used 18 vCPU-minutes."]}}